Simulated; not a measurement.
{"formula": "Ca3Mg2In4", "space_group": "C2/m", "property": "plasma frequency and Fermi velocity", "method": {"name": "r²SCAN", "program": "The DFT code and BoltzTraP2 26.3.1", "known_error": "In our tests on 28 metals, its plasma frequencies missed the measured ones by 13% in the median and were mostly too high, most of all in the magnets Fe and FeSn, at 1.7 and 2.6 times the measured."}, "notes": ["BoltzTraP2 interpolated the bands from 270 irreducible k-points. The sums over the Fermi surface are at 300 K, without spin–orbit coupling. The plasma frequency is Drude's, unscreened. All electrons are taken to have one mean free path λ, which isn't calculated. Correlations that make electrons heavier are left out."], "structure": {"cell": {"a": 11.42, "b": 5.009, "c": 9.494, "beta": 117.01}, "sites": [["Ca", "2a", 0, 0, 0], ["Ca", "4i", 0.3462, 0, 0.3262], ["Mg", "4i", 0.3513, 0, 0.6791], ["In", "4i", 0.0495, 0, 0.378], ["In", "4i", 0.2504, 0, 0.9144]], "relaxed_in": "r²SCAN", "starting_structure": "a calculated one from the Alexandria database"}, "values": {"plasma_frequency_eV": 2.93, "rms_fermi_velocity_1e5_m_per_s": 5.38, "resistivity_times_mean_free_path_1e-16_ohm_m2": 32.4, "lowest_plasma_frequency_eV": 2.54, "highest_plasma_frequency_eV": 3.29, "resistivity_times_mean_free_path_along_best_axis_1e-16_ohm_m2": 25.8, "resistivity_times_mean_free_path_along_worst_axis_1e-16_ohm_m2": 44.2}, "ground_state": {"method": "r²SCAN", "program": "dft", "energy_above_hull_meV_per_atom": 21, "magnetic_order": "none"}, "notes_on_the_results": {"notes": ["The plasma frequency is 3.29 eV at 11° from [10−1], 2.90 along [101] and 2.54 along b, with a root mean square of 2.93. On their own k-mesh, these sums have 0.30 states per eV and atom at the Fermi level.", "The resistivity times λ is 25.8 × 10⁻¹⁶ Ω m² at 18° from c, 32.0 at 18° from the normal to the bc plane and 44.2 along b, with a harmonic mean of 32.4."]}, "run_times": {"this_property": ["r²SCAN single point with band energies, 3 runs (9 atoms, 192 k-points): from 11 s (bands at 95 k-points) to 28 s (bands at 320 k-points) on 16 vCPUs (AMD EPYC), summing to 52 s.", "BoltzTraP2, band interpolation and Boltzmann transport, 2 runs (9 atoms, 5 bands): 3 s (95 irreducible k-points) and 4 s (270 irreducible k-points) on 4 vCPUs (AMD EPYC).", "Together these used 14 vCPU-minutes."]}}